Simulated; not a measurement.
{"formula": "C6H15NO4", "space_group": "P-3", "property": "refractive index and optical absorption", "method": {"name": "r²SCAN+rVV10 by independent particles, moved to HSE06's gap, without excitons, local fields, phonons or spin–orbit coupling", "program": "dft", "known_error": "In our tests on three crystals of molecules or rare-gas atoms the refractive index was 6 to 9% too high, partly because their relaxed cells are denser than the measured ones."}, "notes": ["The onsets rest on HSE06's gap, which is too narrow in such crystals, and leave out excitons, which lower a real edge and so take back much of that error, or reverse it. In our two tests, that gap lay 0.3 and 0.4 eV above the measured edge of absorption.", "Coordinates of k are in the reciprocal axes of the conventional cell.", "The remaining notes are on the crystal's structure and ground state.", "In a crystal of molecules, the gap in r²SCAN+rVV10 was typically 35 to 45% narrower than by G₀W₀ in our tests."], "values": {"refractive_index_at_long_wavelengths": 1.58, "electronic_permittivity": 2.51, "refractive_index_at_589_nm": 1.6, "refractive_index_at_589_nm_by_polarisation": {"across c": 1.59, "along c": 1.6}, "birefringence_at_long_wavelengths": 0.008, "birefringence_at_589_nm": 0.008, "abbe_number": 79, "onset_of_direct_absorption_at_1_per_μm_eV": 7.48, "onset_above_band_gap_eV": 0.21, "onset_of_direct_absorption_at_10_per_μm_eV": 8.5, "direct_absorption_at_589_nm_per_μm": 0, "efficiency_of_an_ideal_solar_cell_0.5_μm_thick_by_direct_absorption_percent": 0.0}, "structure": {"cell": {"a": 8.126, "c": 6.532}, "sites": [["C", "6g", 0.0556, 0.3281, 0.2328], ["C", "6g", 0.1352, 0.5396, 0.2698], ["H", "6g", 0.0464, 0.5864, 0.1934], ["H", "6g", 0.0797, 0.3018, 0.0738], ["H", "6g", 0.1217, 0.2709, 0.3338], ["H", "6g", 0.1397, 0.5695, 0.4331], ["H", "6g", 0.2049, 0.732, 0.825], ["O", "2d", "1/3", "2/3", 0.9775], ["O", "6g", 0.1412, 0.7677, 0.7199], ["N", "2d", "1/3", "2/3", 0.1906]], "relaxed_in": "r²SCAN+rVV10", "starting_structure": "a measured one from the Crystallography Open Database"}, "ground_state": {"method": "r²SCAN+rVV10", "program": "dft", "energy_above_hull_meV_per_atom": 236, "magnetic_order": "none"}, "notes_on_the_results": {"notes": ["Every transition is moved up by 1.34 eV, which makes the least direct gap 7.39 eV, as in HSE06. The band gap in HSE06 is 7.27 eV, and without phonons nothing is absorbed between the two.", "The transition across r²SCAN+rVV10's least direct gap, at a point near k = (0, 0, 0.11), is weak: its Kane energy 2|p|²/m is 0.03 eV, as a mean over polarisations (0.04 across c and 0.00 along c). That is summed over the 2 transitions within about 0.03 eV of the lowest. The first transition at that point whose mean Kane energy is 1 eV or more lies 1.70 eV higher.", "Some polarisation reaches 1 per μm at 7.46 eV, and at 7.73 eV all of them do, a spread of 0.26 eV. By axis, it is first reached at 7.46 eV across c and 7.73 eV along c.", "Up to 14 eV, the mean ε₂, smoothed by 0.1 eV, has a peak of 3.4 at 12.8 eV.", "The remaining notes are on the crystal's structure and ground state.", "Its volume ends 6% smaller than in the measured structure from which it began. The calculation leaves out thermal and zero-point expansion.", "Another structure of this formula, a measured one (COD 7205614) in space group C2, made of separate C₆H₁₃O₂N and H₂O₂ groups, lies 43 meV per atom below the crystal."]}, "run_times": {"this_property": ["HSE06 single point with band energies (52 atoms, 18 k-points, bands at 4 k-points): 32 s on 16 vCPUs (Intel Xeon).", "r²SCAN+rVV10 single point with independent-particle optics (52 atoms, 48 k-points, 179 bands, k·p interpolation between the k-points): 26 s on 16 vCPUs (Intel Xeon).", "r²SCAN+rVV10 single point with independent-particle optics (52 atoms, 48 k-points, 1 k-point for the optics, 81 empty bands): 13 s on 16 vCPUs (AMD EPYC).", "Together these used 19 vCPU-minutes."]}}